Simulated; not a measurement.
{"formula": "KCuMoCl6", "space_group": "C2/c", "property": "magnetic ground state among collinear orders", "method": {"name": "r²SCAN+U+rVV10 (U = 2.7 eV on Mo)", "program": "dft", "known_error": "On oxides and halides with a U in our tests, it told rightly whether a magnet has a net moment or is an antiferromagnet in 158 of 184, missed measured ordered moments by 0.3 μB on average, and gave an order to 10 of 11 that really have none. Its competing phases and elements may have used any of our builds. Put on one zero, their energies agreed within 0.13 meV per atom in nine of ten, but about one magnetic run in fifty ended in another state."}, "notes": ["The moments are spins alone, and a site's is that within a sphere whose radius is about 0.4 of its atom's shortest bond. That holds only a third to three quarters of a 4d or 5d ion's spin.", "A label such as Cl3 counts that element's sites, in the structure's order.", "r²SCAN binds monovalent Cu in halides too weakly against divalent Cu and the metal, by 0.3 to 0.5 eV for each Cu atom in our tests against measurement. So it makes the real CuCl, CuBr and CuI unstable, and halides with less Cu too stable."], "caution": "Some of these results are doubtful; see the notes after them.", "values": {"magnetic_order": "antiferromagnetic", "kind_of_order_is_decided_in_this_method": true, "net_moment_μB_per_formula_unit": 0.0, "site_moments_μB": {"Cu": [0.59, -0.59], "Mo": [2.08, -2.08], "Cl3": [0.08, -0.08], "Cl1": [0.08, -0.08]}, "list_of_orders_from_another_structure_or_filling": [{"order": "the ground state's order (spins opposed in 2/3 of the Mo–Mo pairs at 6.31 Å and 1/3 at 7.76 Å)", "energy_meV_per_magnetic_atom": -13.3}, {"order": "spins opposed in 2/3 of the Mo–Mo pairs at 6.31 Å and half at 7.76 Å", "energy_meV_per_magnetic_atom": -13.2}, {"order": "spins opposed in 2/3 of the Mo–Mo pairs at 6.31 Å and 2/3 at 7.76 Å", "energy_meV_per_magnetic_atom": -13.2}, {"order": "parallel spins on Mo with Cu opposed", "energy_meV_per_magnetic_atom": 0}]}, "structure": {"cell": {"a": 6.496, "b": 10.641, "c": 13.749, "beta": 92.54}, "sites": [["K", "4a", 0, 0, 0], ["Cu", "4e", 0, 0.319, 0.25], ["Mo", "4e", 0, 0.6554, 0.25], ["Cl", "8f", 0.1322, 0.4765, 0.3516], ["Cl", "8f", 0.1687, 0.1964, 0.8618], ["Cl", "8f", 0.1797, 0.1669, 0.3407]], "relaxed_in": "r²SCAN+U+rVV10 (U = 2.7 eV on Mo)", "starting_structure": "a calculated one from the Alexandria database"}, "ground_state": {"method": "r²SCAN+U+rVV10", "program": "dft", "energy_above_hull_meV_per_atom": 31}, "notes_on_the_results": {"notes": ["By their coarse meshes of k-points, the list's energies can be several meV off.", "The runs in the list of orders had another structure, spin state or filling of the orbitals than the ground state, so their energies don't measure the coupling of its spins.", "The crystal's relaxation began in space group P-31c with 18 atoms in the primitive cell, and didn't keep that symmetry.", "Spins are parallel out to 3.58 Å, and opposed in all of the Cu–Mo pairs at 3.68 Å. The spins form alternating (1 0 −1) layers, 3.0 Å apart.", "This is the lowest state found from ten collinear starts. The list's distances and energies, per Cu or Mo atom, are from rougher runs with fewer k-points, on the structure to which parallel spins first relaxed. With the two compared states relaxed and with the full k-points, this state lies 3.0 meV per Cu or Mo atom below the state whose large Mo spins are parallel. The list leaves out further states, from +0.4 up. In the list, the state at 0 is a metal.", "Parallel spins gain 95 meV per Cu or Mo atom on leaving the crystal's symmetry, under which the electrons share a degenerate level's orbitals equally. That comes from filling some of those orbitals rather than others, together with the distortion, and mostly from the filling if the atoms hardly move. The comparison of the orders allows for it.", "A run that starts from free atoms' orbitals, with high parallel spins, ends instead in a metal. That lies 2 meV per atom above the lowest state that a search of the orbitals finds, with both on a starting guess that a learned potential had relaxed and DFT hadn't.", "The gap in r²SCAN+U+rVV10 may be too narrow, but a U on Mo or W can also open a gap in a crystal that is really a metal."]}}